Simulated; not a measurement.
{"formula": "SrSbAs", "space_group": "P2_1/m", "property": "orbital make-up of the electronic states", "method": {"name": "r²SCAN+rVV10, with Löwdin's projections of the states", "program": "our DFT code", "known_error": "In our tests on 61 crystals, our DFT code and VASP agreed within 0.05 eV on a centre and 1 point on a share nine times in ten, but another choice of orbitals often changes a share by 10 to 60% of itself, and typically moves a centre by 0.1 eV, or by 0.3 for an early metal's d and 0.7 for a metal's p."}, "notes": ["Our DFT code projects the states on free atoms' orbitals, made orthogonal by Löwdin's method, and our own script averages over energy, so counts and shares are approximate.", "A shell's centre is the mean energy of the middle 80% of its filled states, over all its element's atoms, and its marks are the means around their 10% and 90% points. Its count includes its share of the bonds, so a formally empty shell has one too.", "Energies are from the Fermi level, and states are counted down to −17 eV. A shell may have gaps between its marks, so its centre is a mean and needn't be a level. Weight in a distant band can pull a mark far out, and the centre too.", "Densities of states are of both spins, and are converged to about 5%, except beside narrow peaks and in dips. Those at the Fermi level are averaged over about 0.1 eV, so beside a steep edge they take in its tail.", "The rest of the states lies in shells that aren't named, such as most elements' outer s, or in no orbital, as between the atoms. Most metals' empty p shells aren't projected on, so their neighbours' counts and shares take in part of that weight.", "The empty d shell of Sr is projected on for the shares, and not for the counts.", "The d shell of Sr is wide enough to take in part of the neighbours' states, so its weight at the Fermi level can be too high.", "These states are calculated without spin–orbit coupling, which would split Sb 5p."], "values": {"filled_shells": {"Sb 5s": {"electrons_per_atom": 1.8, "centre_eV": -9.03, "lower_mark_eV": -11.2, "upper_mark_eV": -4.5}, "Sb 5p": {"electrons_per_atom": 3.7, "centre_eV": -2.44, "lower_mark_eV": -6.3, "upper_mark_eV": -0.7}, "As 4s": {"electrons_per_atom": 1.8, "centre_eV": -10.78, "lower_mark_eV": -12.9, "upper_mark_eV": -6.0}, "As 4p": {"electrons_per_atom": 3.9, "centre_eV": -2.92, "lower_mark_eV": -6.0, "upper_mark_eV": -0.9}}, "states_at_the_fermi_level_per_eV_per_atom": 0.27, "mean_states_per_eV_per_atom_in_ranges_from_the_fermi_level": {"−1.5 to 0 eV": 0.5, "−0.3 to 0 eV": 0.27, "0 to 0.3 eV": 0.22, "0 to 1.5 eV": 0.26}, "shares_at_the_fermi_level_percent": {"Sb 5p": 35, "As 4p": 35, "Sr 4d": 20, "Sb 5s": 3, "As 4s": 3, "the rest": 4}, "states_at_the_fermi_level_per_eV_per_atom_of_its_element": {"Sr 4d": 0.16, "Sb 5s": 0.027, "Sb 5p": 0.28, "As 4s": 0.025, "As 4p": 0.28}}, "structure": {"cell": {"a": 4.493, "b": 4.236, "c": 9.226, "beta": 102.56}, "sites": [["Sr", "2e", 0.0885, 0.25, 0.1992], ["Sb", "2e", 0.7122, 0.25, 0.4875], ["As", "2e", 0.4668, 0.25, 0.9217]], "relaxed_in": "r²SCAN+rVV10", "starting_structure": "a calculated one, made by putting other elements into a structure from the Materials Project or the Crystallography Open Database and relaxing it with the learned potential PET-OMat"}, "ground_state": {"method": "r²SCAN+rVV10", "program": "our DFT code", "energy_above_hull_meV_per_atom": 0, "magnetic_order": "none"}, "notes_on_the_results": {"notes": ["Within 1.5 eV of the Fermi level the density of states, per eV and atom and averaged over about 0.1 eV, is highest (0.71) at −1.25 eV. Within 1.5 eV of the Fermi level it is lowest (0.16) at +0.40 eV."]}, "run_times": {"this_property": ["Our DFT code, r²SCAN+rVV10 single point with density of states, 2 runs (6 atoms, 288 k-points, 1,920-point k-mesh for the density of states): 26 to 28 s each on 16 vCPUs (AMD EPYC).", "Of these, the runs added for the analysis of the shells (methods run: r²SCAN+rVV10) used 6.9 vCPU-minutes.", "Of these, the runs added for the analysis of the Fermi level (methods run: r²SCAN+rVV10) used 7.5 vCPU-minutes.", "A calculation may also rest on runs that weren't added for it."]}}